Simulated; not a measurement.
{"formula": "AgMnP2S6", "space_group": "C2", "property": "orbital make-up of the electronic states", "method": {"name": "r²SCAN+rVV10, with Löwdin's projections of the states", "program": "our DFT code", "known_error": "In our tests on 61 crystals, our DFT code and VASP agreed within 0.05 eV on a centre and 1 point on a share nine times in ten, but another choice of orbitals often changes a share by 10 to 60% of itself, and typically moves a centre by 0.1 eV, or by 0.3 for an early metal's d and 0.7 for a metal's p."}, "notes": ["Our DFT code projects the states on free atoms' orbitals, made orthogonal by Löwdin's method, and our own script averages over energy, so counts and shares are approximate.", "A shell's centre is the mean energy of the middle 80% of its filled states, over all its element's atoms, and its marks are the means around their 10% and 90% points. Its count includes its share of the bonds, so a formally empty shell has one too.", "Energies are from the valence-band top, and states are counted down to −12 eV, or −17 for P 3p and S 3p. A shell may have gaps between its marks, so its centre is a mean and needn't be a level. Weight in a distant band can pull a mark far out, and the centre too.", "The shares of the highest filled and the lowest empty state are means over any states that are degenerate with them. Those within 0.3 eV can differ, since a flatter band nearby can outweigh that state.", "The rest of the states lies in shells that aren't named, such as most elements' outer s, or in no orbital, as between the atoms. Most metals' empty p shells aren't projected on, so their neighbours' counts and shares take in part of that weight.", "The remaining notes are on the crystal's structure and ground state.", "r²SCAN+rVV10 can choose the wrong magnetic order, or give one to a crystal that really has none."], "caution": "The crystal's structure or ground state is in some doubt; see the notes after the results.", "values": {"filled_shells": {"Ag 4d": {"electrons_per_atom": 9.8, "centre_eV": -3.27, "lower_mark_eV": -4.3, "upper_mark_eV": -1.4}, "Mn 3d": {"electrons_per_atom": 5.3, "centre_eV": -3.27, "lower_mark_eV": -4.7, "upper_mark_eV": -1.3}, "P 3p": {"electrons_per_atom": 2.9, "centre_eV": null, "lower_mark_eV": null, "upper_mark_eV": -2.8}, "S 3p": {"electrons_per_atom": 4.6, "centre_eV": -3.26, "lower_mark_eV": -6.7, "upper_mark_eV": -0.9}}, "shares_within_0.3_eV_of_the_valence_band_top_percent": {"S 3p": 69, "Mn 3d": 15, "Ag 4d": 11, "P 3p": 1, "the rest": 4}, "shares_within_0.3_eV_of_the_conduction_band_bottom_percent": {"S 3p": 65, "Mn 3d": 24, "Ag 4d": 6, "P 3p": 2, "the rest": 4}, "shares_of_the_highest_filled_state_percent": {"S 3p": 68, "Mn 3d": 16, "Ag 4d": 11, "P 3p": 1, "the rest": 3}, "shares_of_the_lowest_empty_state_percent": {"S 3p": 62, "Mn 3d": 28, "Ag 4d": 3, "P 3p": 2, "the rest": 5}}, "structure": {"cell": {"a": 5.968, "b": 10.615, "c": 6.728, "beta": 104.98}, "sites": [["Ag", "2a", 0, 0, 0], ["Mn", "2a", 0, 0.6768, 0], ["P", "4c", 0.0562, 0.3384, 0.1695], ["S", "4c", 0.2208, 0.5032, 0.2541], ["S", "4c", 0.2351, 0.6829, 0.7574], ["S", "4c", 0.2421, 0.3199, 0.7429]], "relaxed_in": "r²SCAN+rVV10", "starting_structure": "a calculated one, made by putting other elements into a structure from the Materials Project or the Crystallography Open Database and relaxing it with the learned potential PET-OMat"}, "ground_state": {"method": "r²SCAN+rVV10", "program": "our DFT code", "energy_above_hull_meV_per_atom": 9, "magnetic_order": "antiferromagnetic"}, "notes_on_the_results": {"notes": ["Part of P 3p lies far down, among the s bands, which pull its lower mark down to −13.8 eV, and can pull its centre too, which comes out at −7.78 eV, so neither is given as a value.", "The remaining notes are on the crystal's structure and ground state.", "Calculated moments can open a gap as narrow as this crystal's in one that is really a metal, as r²SCAN's do in TaSe₂, though a real gap may also be wider."]}, "run_times": {"this_property": ["Our DFT code, r²SCAN+rVV10 single point with density of states (20 atoms, 80 k-points, 490-point k-mesh for the density of states, spin-polarised): 1.8 min on 16 vCPUs (AMD EPYC)."]}}